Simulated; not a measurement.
{"formula": "InAs", "space_group": "F-43m", "property": "relaxed structure and ground state", "method": {"name": "r²SCAN", "program": "VASP 6.6.1", "in_general": "The crystal is relaxed with density functional theory in VASP, a plane-wave PAW code, using r²SCAN, a meta-GGA functional, with spin. DFT starts from a learned potential's guess (PET-MAD or PET-OMat) where that lies near the starting structure, and from the starting structure too where the guess goes far. A few collinear magnetic orders are tried wherever a moment survives, and the relaxation keeps the starting symmetry unless such an order lowers it. All this is at 0 K, for perfectly ordered crystals, without zero-point energy, spin–orbit coupling, a Hubbard U or long-range dispersion forces. VASP gives the energies, forces and stresses, and our own optimiser moves the atoms and the cell, with the stress corrected for the finite cutoff."}, "values": {"volume_Å3_per_atom": 28.51, "density_g_per_cm3": 5.53, "formation_energy_eV_per_atom": -0.391, "cohesive_energy_eV_per_atom": 3.02, "band_gap_eV": 0.06, "least_direct_gap_eV": 0.06, "magnetic_order": "none"}, "structure": {"cell": {"a": 6.11}, "sites": [["In", "4a", 0, 0, 0], ["As", "4c", 0.25, 0.25, 0.25]], "relaxed_in": "r²SCAN", "starting_structure": "a measured one from the Crystallography Open Database", "before_relaxation": {"space_group": "F-43m", "cell": {"a": 6.048}, "sites": [["In", "4a", 0, 0, 0], ["As", "4c", 0.25, 0.25, 0.25]]}}, "measured": ["Measured at an unlisted temperature: a = 6.048 Å (Iandelli, Gazzetta Chimica Italiana 71, 58, 1941; COD 1537448). Cells that old were often given in kX units, and so may be 0.2% too short. The relaxed volume is 3.1% larger."], "notes_on_the_results": {"notes": ["Relaxed InAs: space group F-43m, 2 atoms in the primitive cell, 28.51 Å³ per atom, 5.53 g/cm³", "Neighbours: In has 4 As at 2.65 Å [InAs₄ tetrahedron]. As has 4 In at 2.65 Å.", "Formation energy: −0.391 eV per atom, from tetragonal In (space group I4/mmm) and black As (space group Cmce, not its usual form).", "Cohesive energy: 3.02 eV per atom, from free atoms. The elements' own are In 2.40, As 2.86. These all leave out spin–orbit coupling, which usually lowers a free atom's energy more than a bound one's, and so would probably lower the crystal's cohesive energy by up to about 0.10 eV per atom.", "Magnetism: no moments survive from a start with parallel spins.", "Band gap (r²SCAN): 0.06 eV, direct, at Γ."]}, "run_times": {"this_calculation": ["The learned potential PET-MAD, first guess at the structure, which DFT may not use (2 atoms): 10 s on 4 vCPUs (AMD EPYC).", "VASP, r²SCAN single point (2 atoms, 5×5×5 k-mesh, spin-polarised, light settings): 17 s on 4 vCPUs (AMD EPYC).", "The learned potential PET-OMat, finite-difference Hessian to precondition DFT's relaxation, 2 runs (2 atoms): 7 to 8 s each on 4 vCPUs.", "VASP, r²SCAN relaxation, 2 runs (2 atoms, 3 steps): 75 s (1,024 k-points) and 1.9 min (12×12×12 k-mesh) on 4 vCPUs (AMD EPYC).", "VASP, r²SCAN single point with band energies (2 atoms, 9×9×9 k-mesh, bands at 76 k-points): 49 s on 4 vCPUs (AMD EPYC).", "Together these used 19 vCPU-minutes."]}}